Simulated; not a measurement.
{"capacitor": "A film of polar (Pca2₁) Hf₀.₅Zr₀.₅O₂ (001), 8 cation planes thick, at the polar bulk's lattice, on Ti-ended TiN(111) and under RuAl(110)", "model": "It's a periodic stack at 0 K, which starts as one domain with abrupt, coherent interfaces, though the search may move their outermost anions. The two electrodes' slabs touch across the cell's boundary, which shorts the capacitor. The cell's area is 79.2 Å², each plane has 6 of the film's cations, and the electrodes are strained onto it. The alloy is one ordered arrangement, with the same composition in every layer, so its gap can differ from a random alloy's. Unless a change is named, the film starts stoichiometric, with each face ending in half of a plane of O, one for each outermost cation. Polarisation is counted from the cubic fluorite's, with every O kept between its two planes of cations.", "method": "Plane-wave PAW DFT in VASP 6.6.1 at 520 eV, with 2 irreducible k-points, Gaussian smearing of 0.15 eV and no spin. For each face the learned potential PET-MAD proposed structures, from a basin-hopping search of the registry and the outermost atoms' places, at one orientation of the electrode. Where it found several low ones, they were ranked by three DFT steps each, in a film of 6 cation planes whose middle was held as in the bulk. PET-MAD alone chose the two electrodes' registry on each other. The whole stack's atoms and its third cell vector were then relaxed in r²SCAN+rVV10, with PET-MAD proposing the steps. Every other method is a single point on that structure. A barrier is the distance from the Fermi level to the film's band edge, extrapolated to its outermost cations along the straight line of the electrostatic potential at its middle's atoms, whose slope is the field. In a polar (001) fluorite that line is fitted with a tail from each face, which falls to 31% a plane, so its field is the one that the middle would have without the faces' distortions. r²SCAN+rVV10's edges are those of a crystal that repeats the film's middle, on a Γ-centred mesh and without spin–orbit coupling. Each other method's edges are those, moved by its difference from r²SCAN+rVV10 in the bulk. r²SCAN+rVV10, PBEsol, LDA and RPBE, whose gaps are too small, are each self-consistent in the whole stack, as is TASK, whose gap is wider. The values with HSE06's edges keep r²SCAN+rVV10's potential and Fermi level in the stack. The polarisation is the Berry phase of the crystal that repeats the middle, and the displacement field adds the electrons' response to the film's field, by PBEsol's optical permittivity. A layer's offset is null where it lacks a fifth or more of the bulk's anions. A contact is a pair within 1.2 times the sum of its covalent radii, and isn't a bond where anions lie between two metals.", "known_errors": "These ideal interfaces miss our marks against measured ones, which are rough, oxidised and full of defects. Our 52 barriers with HSE06's edges are a mean of 0.6 eV (28%) off, counting three that we couldn't calculate as wholly wrong, and their changes between electrodes 0.47 eV (94%), with 71% of signs right. In GaN the Fermi level always came out too near the valence band, by up to 1.2 eV. In our own tests, HSE06 in the whole stack differed from its edges alone by a mean of 0.15 eV, and by up to 0.7 (25%). An electrode twice as thick moved two stacks' barriers by up to 0.07 eV (3%), and Quantum ESPRESSO matched VASP's PBEsol barriers to a mean of 0.01 eV (under 1%). The barriers' changes on switching also miss our mark. Eight are a mean of 0.7 eV (130%) from measured ones, which is worse than guessing no change. SrRuO₃'s screening length on BaTiO₃ is 2.1 and 3.4 times two measured ones. An electrode twice as thick moved two stacks' changes by 0.05 eV (14 and 10%). The four built-in voltages that we checked against measurements were a mean of 1.3 V (about 190%) off, and two had the wrong sign. These energies have no measured values to be checked against. Faces of nearly the same energy can have very different barriers, and the search can miss a lower one. Between HfO₂, Hf₀.₅Zr₀.₅O₂ and ZrO₂ on one electrode, beyond the usual shift between those films, 30% of the barriers differed by over 0.25 eV (14% of their mean), and the worst by 2.5 eV, which can reverse the change on switching. So such a difference may come from the face that was found, and not from the film or electrode.", "numerical_checks": {"polarised_upwards": "The relaxation took 9 DFT points, and left a largest force of 0.013 eV/Å. With the faces' tails fitted, r²SCAN+rVV10's voltage across the film, as the top's barrier less the bottom's, is 0.82 V, where a plain line gives 0.57. A single point with spin ended with moments of up to 0.29 µB, on Ti, and an energy 0.064 eV a cell lower. A finer k-mesh moves PBEsol's barriers by up to 0.006 eV (0.1% of its gap), and the voltage across the film from 0.770 to 0.778 V (by 1%). Spin moves r²SCAN+rVV10's barriers by up to 0.010 eV (0.2% of its gap), and the voltage across the film from 0.816 to 0.818 V (by 0%).", "polarised_downwards": "The relaxation took 14 DFT points, and left a largest force of 0.030 eV/Å. With the faces' tails fitted, r²SCAN+rVV10's voltage across the film, as the top's barrier less the bottom's, is 1.14 V, where a plain line gives 0.97. A single point with spin ended with moments of up to 0.27 µB, on Ti, and an energy 0.061 eV a cell lower. A finer k-mesh moves PBEsol's barriers by up to 0.006 eV (0.2% of its gap), and the voltage across the film from 1.011 to 1.018 V (by 1%). Spin moves r²SCAN+rVV10's barriers by up to 0.012 eV (0.3% of its gap), and the voltage across the film from 1.141 to 1.159 V (by 2%)."}, "the_film's_bulk": {"lattice": "stress-free", "atoms_in_its_cell": 12, "that_cell's_r²SCAN+rVV10_edges_A": [5.245, 5.035, 5.057], "angles_deg": [90.0, 90.0, 90.0], "gaps_eV": {"r²SCAN+rVV10": 4.59, "PBEsol": 4.03, "LDA": 3.97, "RPBE": 4.14, "TASK": 5.33, "HSE06": 5.75}, "the_polar_phase's_r²SCAN+rVV10_polarisation_across_the_film_uC_per_cm2": 54.7, "its_PBEsol_optical_permittivity": 5.22}, "the_bottom_electrode": {"crystal": "rock-salt TiN", "face": "Ti-ended TiN(111)", "r²SCAN+rVV10_bulk_a_b_c_A": [4.222, 4.222, 4.222], "principal_strains_to_fit_the_film_percent": [1.4, 1.2], "atomic_planes": 7, "atoms_in_its_first_plane": {"Ti": 10}}, "the_top_electrode": {"crystal": "CsCl-type RuAl", "face": "RuAl(110)", "r²SCAN+rVV10_bulk_a_b_c_A": [2.981, 2.981, 2.981], "principal_strains_to_fit_the_film_percent": [3.4, 1.6], "atomic_planes": 5, "atoms_in_its_first_plane": {"Al": 6, "Ru": 6}}, "on_switching": {"about": "Each polarity has its own lowest interfaces, so these include any change in their bonding or registry, which a real electrode may not follow. The effective screening length is ε₀ times the barrier's change over the displacement field's, and is negative where that bonding outweighs the imperfect screening.", "the_bottom_electrode": {"electron_barrier_with_the_polarisation_pointing_away_less_towards_it_eV": {"r²SCAN+rVV10": 0.65, "PBEsol": 0.55, "LDA": 0.54, "RPBE": 0.59, "TASK": 0.77, "the_methods_agree_in_sign": "yes", "PBEsol_on_a_finer_k-mesh": 0.55, "r²SCAN+rVV10_with_spin": 0.65}, "r²SCAN+rVV10_effective_screening_length_A": 0.055}, "the_top_electrode": {"electron_barrier_with_the_polarisation_pointing_away_less_towards_it_eV": {"r²SCAN+rVV10": -0.33, "PBEsol": -0.31, "LDA": -0.3, "RPBE": -0.32, "TASK": -0.37, "the_methods_agree_in_sign": "yes", "PBEsol_on_a_finer_k-mesh": -0.31, "r²SCAN+rVV10_with_spin": -0.31}, "r²SCAN+rVV10_effective_screening_length_A": -0.028}, "built-in_voltage_as_the_top's_electron_barrier_less_the_bottom's_interpolated_to_no_displacement_field_V": {"r²SCAN+rVV10": 1.01, "PBEsol": 0.92, "LDA": 0.88, "RPBE": 0.94, "TASK": 1.16, "the_methods_agree_in_sign": "yes"}, "mean_of_the_two_electron_barriers_upwards_less_downwards_eV": {"r²SCAN+rVV10": 0.49, "PBEsol": 0.43, "LDA": 0.42, "RPBE": 0.46, "TASK": 0.57, "the_methods_agree_in_sign": "yes"}, "energy_polarised_upwards_less_downwards_J_per_m2": {"r²SCAN+rVV10": -0.84, "PBEsol": -0.71, "LDA": -0.63, "RPBE": -0.81, "the_methods_agree_in_sign": "yes", "PBEsol_on_a_finer_k-mesh": -0.7, "r²SCAN+rVV10_with_spin": -0.84}, "r²SCAN+rVV10_voltage_on_the_top_electrode_that_would_make_both_equally_stable_to_first_order_V": 0.8}, "polarised_upwards": {"outcome": "It stays polar, with 113% of the bulk's polarisation across its middle.", "between_the_outermost_cation_planes_A": 17.5, "barriers_at_the_bottom_and_top_eV": {"HSE06's edges on r²SCAN+rVV10's line-up": {"for_electrons": [1.45, 2.26], "for_holes": [4.35, 3.53]}, "r²SCAN+rVV10": {"for_electrons": [1.02, 1.84], "for_holes": [3.61, 2.8]}, "PBEsol": {"for_electrons": [0.83, 1.6], "for_holes": [3.24, 2.47]}, "LDA": {"for_electrons": [0.81, 1.54], "for_holes": [3.21, 2.48]}, "RPBE": {"for_electrons": [0.89, 1.67], "for_holes": [3.29, 2.51]}, "TASK": {"for_electrons": [1.28, 2.2], "for_holes": [4.08, 3.17]}, "PBEsol_on_a_finer_k-mesh": {"for_electrons": [0.83, 1.61], "for_holes": [3.24, 2.46]}, "r²SCAN+rVV10_with_spin": {"for_electrons": [1.02, 1.83], "for_holes": [3.62, 2.8]}}, "upward_field_in_the_film_MV_per_cm": {"r²SCAN+rVV10": 4.7, "PBEsol": 4.4, "LDA": 4.2, "RPBE": 4.5, "TASK": 5.2}, "r²SCAN+rVV10_in_the_middle": {"upward_polarisation_of_its_structure_at_no_field_uC_per_cm2": 61.6, "upward_displacement_field_uC_per_cm2": 63.8, "strain_across_the_film_percent": -0.4}, "r²SCAN+rVV10_cation_planes_from_the_bottom": {"height_A": [0.0, 2.49, 5.02, 7.54, 10.06, 12.58, 15.09, 17.5], "cations'_offset_above_their_layer's_anions_A": [null, 0.31, 0.32, 0.32, 0.33, 0.33, 0.34, null], "that_offset_in_the_bulk_A": [0.29, 0.29, 0.29, 0.29, 0.29, 0.29, 0.29, 0.29], "states_at_the_Fermi_level_per_eV_and_cation": [0.19, 0.0084, 0.00087, 7e-05, 4.5e-05, 0.00052, 0.0048, 0.09], "cations'_mean_Bader_charge_e": [2.23, 2.66, 2.67, 2.67, 2.67, 2.67, 2.66, 2.33]}, "r²SCAN+rVV10_interfaces": {"bottom": {"outermost_cations_to_the_electrode's_first_plane_A": 2.8, "that_plane's_buckling_A": 0.15, "outermost_non-metals'_heights_beyond_those_cations_A": {"O": [1.42, 1.47, 1.53, 1.55, 1.7, 1.7]}, "contacts_from_the_film_to_the_electrode": [{"pair": "O–Ti", "per_nm2": 22.7, "shortest_and_mean_A": [2.07, 2.15]}, {"pair": "Zr–Ti", "per_nm2": 12.6, "shortest_and_mean_A": [2.94, 3.44]}, {"pair": "Hf–Ti", "per_nm2": 13.9, "shortest_and_mean_A": [2.96, 3.48]}], "Bader_charge_of_the_electrode's_nearer_half_e_per_nm2": 6.24, "outermost_non-metals'_mean_Bader_charges_e": {"O": -1.4}, "search": "PET-MAD relaxed 192 structures, and DFT tried 4. In J/m² over the chosen one they had 0.05, 0.00, 0.08, 0.08 in r²SCAN+rVV10, roughly, and -0.01, 0.00, 0.02, 0.09 on PET-MAD."}, "top": {"outermost_cations_to_the_electrode's_first_plane_A": 2.43, "that_plane's_buckling_A": 0.45, "outermost_non-metals'_heights_beyond_those_cations_A": {"O": [-0.2, 0.07, 0.67, 0.67, 0.71, 0.94]}, "contacts_from_the_film_to_the_electrode": [{"pair": "O–Al", "per_nm2": 5.0, "shortest_and_mean_A": [1.82, 1.94]}, {"pair": "O–Ru", "per_nm2": 5.0, "shortest_and_mean_A": [2.19, 2.25]}, {"pair": "Zr–Ru", "per_nm2": 7.6, "shortest_and_mean_A": [2.48, 3.05]}, {"pair": "Hf–Ru", "per_nm2": 6.3, "shortest_and_mean_A": [2.59, 2.97]}, {"pair": "Zr–Al", "per_nm2": 6.3, "shortest_and_mean_A": [2.82, 3.02]}, {"pair": "Hf–Al", "per_nm2": 6.3, "shortest_and_mean_A": [2.84, 3.19]}], "the_film_is_reconstructed_here": "Its atoms under the outermost cations lie up to 0.7 Å from the bulk's sites.", "Bader_charge_of_the_electrode's_nearer_half_e_per_nm2": 0.35, "outermost_non-metals'_mean_Bader_charges_e": {"O": -1.38}, "search": "PET-MAD relaxed 192 structures, and DFT tried 4. In J/m² over the chosen one they had 0.00, 0.00, 0.08, 0.04 in r²SCAN+rVV10, roughly, and 0.00, 0.00, 0.03, 0.04 on PET-MAD."}}, "r²SCAN+rVV10_structure": {"formula": "O96Hf24Zr24Al30Ru30Ti40N30", "cell_A": [[5.245, 0.0, 0.0], [0.005, 15.105, 0.0], [-1.477, -1.88, 40.414]], "only_these_atoms_are_printed": "those from 0.7 Å inside the outermost cations' planes to 3.7 Å outside", "atoms_x_y_z_A": "Ti 3.37 11.94 -2.88; Ti 0.79 10.43 -2.86; Ti 0.72 13.48 -2.85; Ti 0.74 4.44 -2.81; Ti 3.39 2.84 -2.80; Ti 3.25 14.97 -2.79; Ti 0.65 1.39 -2.78; Ti 3.29 8.96 -2.77; Ti 3.35 5.91 -2.74; Ti 0.73 7.42 -2.73; O 4.30 10.51 -1.70; O 1.68 11.99 -1.70; O 4.21 1.26 -1.55; O 1.42 14.91 -1.53; O 4.10 13.51 -1.47; O 1.42 9.02 -1.42; Hf 5.08 14.99 -0.06; Zr 2.49 7.53 -0.03; Zr 2.53 2.44 -0.02; Hf 5.15 4.94 -0.01; Hf 5.18 9.90 0.05; Zr 2.56 12.55 0.07; O 3.44 5.88 0.64; O 0.79 1.49 0.69; O 4.74 10.66 17.29; Hf 0.06 2.23 17.30; Hf 0.21 12.56 17.36; Zr 2.79 10.05 17.44; Zr 2.63 14.87 17.53; O 2.14 11.95 17.57; Hf 0.12 7.59 17.58; Zr 2.68 4.93 17.76; O 1.94 6.81 18.16; O 4.66 5.68 18.17; O 1.91 1.63 18.21; O 0.68 14.34 18.43; Ru 4.03 14.45 19.71; Al 3.01 1.76 19.77; Ru 2.22 11.73 19.77; Ru 0.50 9.39 19.78; Al 4.95 4.43 19.81; Ru 0.33 2.01 19.87; Ru 3.97 6.84 19.89; Al 1.41 6.91 20.01; Al 1.46 14.20 20.08; Ru 2.31 4.28 20.12; Al 4.82 11.87 20.14; Al 3.14 9.33 20.15"}}, "polarised_downwards": {"outcome": "It stays polar, with 80% of the bulk's polarisation across its middle, though at a face it became distorted.", "between_the_outermost_cation_planes_A": 17.48, "barriers_at_the_bottom_and_top_eV": {"HSE06's edges on r²SCAN+rVV10's line-up": {"for_electrons": [0.8, 1.94], "for_holes": [4.92, 3.78]}, "r²SCAN+rVV10": {"for_electrons": [0.37, 1.52], "for_holes": [4.19, 3.05]}, "PBEsol": {"for_electrons": [0.28, 1.3], "for_holes": [3.71, 2.7]}, "LDA": {"for_electrons": [0.26, 1.24], "for_holes": [3.68, 2.7]}, "RPBE": {"for_electrons": [0.3, 1.35], "for_holes": [3.8, 2.76]}, "TASK": {"for_electrons": [0.51, 1.83], "for_holes": [4.78, 3.46]}, "PBEsol_on_a_finer_k-mesh": {"for_electrons": [0.28, 1.3], "for_holes": [3.71, 2.69]}, "r²SCAN+rVV10_with_spin": {"for_electrons": [0.36, 1.52], "for_holes": [4.2, 3.04]}}, "upward_field_in_the_film_MV_per_cm": {"r²SCAN+rVV10": 6.5, "PBEsol": 5.8, "LDA": 5.6, "RPBE": 6.0, "TASK": 7.5}, "r²SCAN+rVV10_in_the_middle": {"upward_polarisation_of_its_structure_at_no_field_uC_per_cm2": -43.8, "upward_displacement_field_uC_per_cm2": -40.8, "strain_across_the_film_percent": 0.3}, "r²SCAN+rVV10_cation_planes_from_the_bottom": {"height_A": [0.0, 2.31, 4.82, 7.36, 9.9, 12.44, 14.98, 17.48], "cations'_offset_above_their_layer's_anions_A": [null, -0.16, -0.24, -0.24, -0.24, -0.24, -0.23, null], "that_offset_in_the_bulk_A": [-0.29, -0.29, -0.29, -0.29, -0.29, -0.29, -0.29, -0.29], "states_at_the_Fermi_level_per_eV_and_cation": [0.32, 0.045, 0.008, 0.0005, 7.6e-05, 0.00039, 0.0044, 0.073], "nearest_phase_of_each_pair_of_neighbouring_layers": ["distorted", "polar downwards", "polar downwards", "polar downwards", "polar downwards", "polar downwards", "polar downwards"], "cations'_mean_Bader_charge_e": [1.98, 2.54, 2.64, 2.67, 2.67, 2.67, 2.67, 2.47]}, "r²SCAN+rVV10_interfaces": {"bottom": {"outermost_cations_to_the_electrode's_first_plane_A": 2.64, "that_plane's_buckling_A": 0.18, "outermost_non-metals'_heights_beyond_those_cations_A": {"O": [1.26, 1.28, 1.29, 1.3, 1.46, 1.56]}, "contacts_from_the_film_to_the_electrode": [{"pair": "O–Ti", "per_nm2": 22.7, "shortest_and_mean_A": [2.08, 2.18]}, {"pair": "Hf–Ti", "per_nm2": 12.6, "shortest_and_mean_A": [2.87, 3.28]}, {"pair": "Zr–Ti", "per_nm2": 13.9, "shortest_and_mean_A": [2.89, 3.38]}], "the_film_is_reconstructed_here": "Its atoms under the outermost cations lie up to 0.9 Å from the bulk's sites.", "Bader_charge_of_the_electrode's_nearer_half_e_per_nm2": 5.94, "outermost_non-metals'_mean_Bader_charges_e": {"O": -1.41}, "search": "PET-MAD relaxed 192 structures, and DFT tried 4. In J/m² over the chosen one they had 0.00, 0.08, 0.08, 0.11 in r²SCAN+rVV10, roughly, and 0.00, 0.01, 0.04, 0.08 on PET-MAD."}, "top": {"outermost_cations_to_the_electrode's_first_plane_A": 2.68, "that_plane's_buckling_A": 0.28, "outermost_non-metals'_heights_beyond_those_cations_A": {"O": [1.14, 1.14, 1.15, 1.35, 1.36, 1.53]}, "contacts_from_the_film_to_the_electrode": [{"pair": "O–Al", "per_nm2": 7.6, "shortest_and_mean_A": [1.83, 1.87]}, {"pair": "O–Ru", "per_nm2": 11.4, "shortest_and_mean_A": [2.13, 2.23]}, {"pair": "Zr–Ru", "per_nm2": 6.3, "shortest_and_mean_A": [2.67, 3.21]}, {"pair": "Hf–Ru", "per_nm2": 6.3, "shortest_and_mean_A": [2.72, 3.28]}, {"pair": "Zr–Al", "per_nm2": 2.5, "shortest_and_mean_A": [2.93, 2.95]}, {"pair": "Hf–Al", "per_nm2": 5.0, "shortest_and_mean_A": [3.06, 3.22]}], "Bader_charge_of_the_electrode's_nearer_half_e_per_nm2": 3.71, "outermost_non-metals'_mean_Bader_charges_e": {"O": -1.4}, "search": "PET-MAD relaxed 192 structures, and DFT tried 4. In J/m² over the chosen one they had 0.02, 0.00, 0.06, 0.20 in r²SCAN+rVV10, roughly, and -0.03, 0.00, 0.01, 0.13 on PET-MAD."}}, "r²SCAN+rVV10_structure": {"formula": "O96Hf24Zr24Ti40N30Al30Ru30", "cell_A": [[5.245, 0.0, 0.0], [0.005, 15.105, 0.0], [-2.187, 6.429, 40.472]], "only_these_atoms_are_printed": "those from 0.7 Å inside the outermost cations' planes to 3.7 Å outside", "atoms_x_y_z_A": "N 2.88 7.57 -3.70; N 0.21 9.10 -3.70; Ti 3.75 0.05 -2.74; Ti 1.08 1.55 -2.71; Ti 1.09 13.64 -2.68; Ti 3.68 3.07 -2.68; Ti 1.12 7.60 -2.65; Ti 3.77 6.02 -2.64; Ti 1.04 4.60 -2.60; Ti 3.60 12.12 -2.59; Ti 3.72 9.07 -2.59; Ti 1.08 10.62 -2.56; O 1.98 0.05 -1.56; O 4.56 1.55 -1.46; O 4.46 13.81 -1.30; O 1.88 3.15 -1.29; O 1.89 12.14 -1.28; O 4.54 4.39 -1.26; Zr 2.74 5.03 -0.13; Hf 0.17 12.47 -0.03; Zr 2.72 10.12 -0.02; Hf 0.20 2.78 -0.01; Hf 0.09 7.74 0.02; Zr 3.06 15.05 0.18; Hf 0.27 0.11 17.34; Zr 2.76 7.44 17.47; Zr 2.83 2.51 17.48; Hf 0.14 5.14 17.50; Zr 2.74 12.50 17.53; Hf 0.10 10.17 17.56; O 3.68 5.83 18.62; O 1.72 1.09 18.62; O 1.85 10.90 18.63; O 1.04 6.60 18.83; O 4.35 11.70 18.84; O 4.46 0.34 19.02; Ru 0.96 12.23 20.08; Al 2.03 9.73 20.09; Al 3.77 4.71 20.11; Ru 2.72 14.89 20.11; Ru 4.21 2.27 20.12; Al 0.04 7.45 20.13; Ru 2.74 7.17 20.13; Ru 1.13 4.72 20.14; Ru 4.61 9.86 20.16; Al 1.59 2.21 20.17; Al 3.54 12.43 20.35; Al 0.19 14.67 20.36"}}, "run_times": ["r²SCAN+rVV10 relaxation of the film's bulk crystal in VASP (12 atoms): 974 s on 32 vCPUs (AMD EPYC).", "r²SCAN+rVV10, PBEsol, LDA, RPBE, TASK band edges of the film's bulk crystal in VASP (12 atoms): 110 s on 32 vCPUs (AMD EPYC).", "HSE06 band edges of the film's bulk crystal in VASP (12 atoms): 2,856 s on 32 vCPUs (AMD EPYC).", "r²SCAN+rVV10 Berry phases and PBEsol optical permittivity of the film's bulk crystal in VASP (12 atoms): 1,084 s on 32 vCPUs (AMD EPYC).", "r²SCAN+rVV10 relaxation of an electrode's bulk crystal in VASP, 2 runs (2 to 8 atoms): 301 to 752 s each on 16 vCPUs (AMD EPYC).", "search for an interface's structure with the learned potential PET-MAD, 4 runs (132 to 142 atoms): 756 to 844 s each on 32 vCPUs (AMD EPYC).", "first relaxation of a capacitor with the learned potential PET-MAD, 16 runs (168 to 274 atoms): 19 to 68 s each on 8 vCPUs (AMD EPYC, Intel Xeon).", "r²SCAN+rVV10 relaxation of a capacitor in VASP, with steps from PET-MAD, 18 runs (168 to 274 atoms): 2,172 to 18,483 s each on 32 vCPUs (AMD EPYC, Intel Xeon).", "search for the contact between two electrodes with the learned potential PET-MAD (130 atoms): 83 s on 32 vCPUs (AMD EPYC).", "r²SCAN+rVV10 single point of a capacitor in VASP, with Bader charges by critic2, 2 runs (274 atoms): 2,928 to 6,198 s each on 32 vCPUs (AMD EPYC).", "PBEsol, LDA, RPBE single points of a capacitor in VASP, 2 runs (274 atoms): 4,777 to 8,641 s each on 32 vCPUs (AMD EPYC).", "PBEsol single point of a capacitor in VASP, 2 runs (274 atoms): 5,917 to 9,238 s each on 32 vCPUs (AMD EPYC, Intel Xeon).", "r²SCAN+rVV10 single point of a capacitor with spin in VASP, 2 runs (274 atoms): 12,013 to 12,102 s each on 32 vCPUs (AMD EPYC).", "TASK single point of a capacitor in VASP, 2 runs (274 atoms): 3,006 to 3,676 s each on 32 vCPUs (AMD EPYC).", "r²SCAN+rVV10 band edges and Berry phase of a crystal that repeats the film's middle in VASP, 2 runs (12 atoms): 98 to 136 s each on 32 vCPUs (AMD EPYC)."]}